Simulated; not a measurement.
{"material": "amorphous SiO₂/largely crystalline HfO₂ with an oxide layer of Ta, at 3.6×10¹⁴ cations/cm²", "family": "thinner and thicker dipole layers between amorphous silica and largely crystalline hafnia", "design": {"dopant": "Ta", "codopant": null, "share": 50, "cations": 4}, "added_cations_1e14_per_cm2": {"Ta": 3.63}, "method": "Learned potentials made this structure. NEP89 quenched the two films, and PET-MAD relaxed them, and then, with every mass set to 25 u, melted the middle of the stack at 5000 K, held it at 3200 K for 4.5 ps, cooled it to 1400 K in 9 ps and then to 100 K, and relaxed it. r²SCAN at 500 eV (PAW, Γ point, dipole correction) then relaxed it for up to 12 steps, towards 0.12 eV/Å. Atoms tagged 0 stayed where the potentials put them, and those tagged 2 moved as one body. The undoped stacks' and crystalline oxides' values were calculated beforehand in the DFT code, with the same PAW files. A threshold shift is the vacuum step of a blank, which is the same stack with a layer of HfO₂, less this stack's. The blank's layer has as many cations as this one. What HSE06 adds to the blank is taken from a blank with eight. No cell was tested for whether bonds still join the silica to the hafnia.", "check_against_measurements": "At this dose the method failed its check. With La, Al and Y, mean shifts from the blank were 0.165 V off, where predicting no shift gives 0.166, though the three came out in the measured order. From the stack with no layer, which wasn't the check's zero, they were 0.05 V off. The measured values were interpolated or scaled from other doses, and the other elements and quantities are unchecked at this one. Measured with Ta alone, in other stacks: about +0.1 V from a cap of unknown dose (Sato et al., VLSI Symposium 2008).", "limits": "There is no silicon channel, gate metal or fixed charge, and the layer was put at the interface by hand. The potentials have no explicit long-range electrostatics. PET-MAD's energies favour large dipoles more than r²SCAN's do, so it probably exaggerates differences between layers. The slab's free faces can set its gap. The melt's height is fixed by an assumed volume for each oxide, which the added thickness mostly repeats.", "note": "This is one small glass. Its step scatters from glass to glass by 0.6 to 1.2 V, depending on the layer, so only the mean of many is a prediction. A state's shares are as the DFT code divides it among the atoms, and another division would give other shares.", "zero_of_the_shifts": "The blank only adds HfO₂ to HfO₂, which should shift nothing, yet its vacuum step lies 0.21 ± 0.05 V from that of the stack with no layer, for an unknown cause. So the zero of these shifts is unsure by about that much, and those from the blank were mostly more negative than the measured ones.", "threshold_shift_of_all_cells_V": {"mean": -0.264, "standard_error": 0.068, "cells": 128, "mean_from_the_stack_with_no_layer": -0.051}, "r2SCAN": {"vacuum_step_hafnia_less_silica_eV": -1.179, "slab_gap_eV": 3.872, "highest_filled_state_shares": {"Si": 0.0, "O": 0.95, "Hf": 0.05, "Ta": 0.0}, "lowest_empty_state_shares": {"Si": 0.0, "O": 0.37, "Hf": 0.16, "Ta": 0.47}, "threshold_shift_V": -0.399, "largest_force_left_eV_per_angstrom": 0.093, "dopants": {"Ta": {"effective_coordination_number": 4.92, "oxygen_bond_angstrom": 1.928, "share_of_its_oxygens_on_Si": 0.26, "share_of_its_oxygens_on_Hf": 0.74}}, "Si_O_Si_bridges": 41, "oxygens_on_one_Si": 14, "O_O_bonds": 0}, "structure_from_the_learned_potentials": {"cell_angstrom": [10.5, 10.5, 28.0], "elements": "Si O O O O Si O Si O O O O O O O O Si O O O O Si Si O Si Si Si Si O O O O O O O O O Si O O O Si Si O O O Si O Si Si Si Si O O Si O O O O O O O Si Si O O Si Si O Si O O O O O O O Hf O O O O O O Hf Hf Hf Hf Hf Hf Hf O O Hf Hf Hf Hf Hf Hf Hf Hf Hf Hf O O O O O Hf O O O Hf O O Hf O O O O O O O O O O O O O Hf O O Hf O O O O O Hf O O O O O O O O Ta O Ta Ta O O O O O O Ta", "tags": "00000110011001011111111110001000100000011011111001110100100101001111111022111212111212111222212111111221221221112122111222122212221122221112211211111111111111", "positions_angstrom": [[9.438, 1.567, 7.234], [3.667, 6.087, 7.394], [10.252, 8.343, 5.614], [7.912, 2.169, 7.387], [0.241, 3.894, 8.516], [9.566, 9.049, 11.728], [9.239, 5.304, 14.3], [0.986, 3.529, 7.142], [6.335, 0.138, 7.149], [6.444, 5.192, 11.104], [5.37, 2.876, 11.267], [3.45, 8.221, 8.917], [4.907, 9.695, 5.257], [0.36, 2.153, 10.899], [9.073, 8.654, 8.113], [3.58, 3.706, 14.702], [2.26, 5.872, 11.61], [6.377, 0.538, 11.557], [1.338, 5.641, 10.275], [3.791, 6.532, 14.234], [10.423, 8.556, 12.987], [6.181, 6.674, 10.529], [9.582, 3.739, 14.313], [3.036, 9.269, 13.93], [10.432, 5.111, 9.569], [6.342, 1.71, 7.504], [2.511, 9.424, 8.327], [1.383, 8.343, 5.817], [8.002, 9.092, 12.147], [2.467, 2.821, 7.265], [5.47, 8.047, 7.197], [5.261, 2.635, 6.688], [7.202, 3.461, 17.56], [9.355, 0.16, 6.454], [1.267, 4.969, 6.468], [10.402, 2.577, 6.378], [9.43, 6.233, 8.854], [3.481, 10.419, 5.669], [10.253, 1.352, 8.628], [1.734, 10.38, 9.458], [5.241, 6.325, 9.277], [2.72, 5.62, 6.147], [5.174, 3.796, 14.73], [9.581, 4.46, 10.776], [6.04, 1.734, 9.106], [5.503, 9.264, 13.309], [9.456, 2.939, 11.311], [7.583, 8.795, 5.869], [6.082, 9.27, 6.334], [6.499, 1.878, 10.653], [5.21, 4.378, 11.807], [8.88, 7.63, 9.335], [2.229, 6.995, 5.384], [10.013, 10.378, 10.953], [9.071, 9.065, 6.525], [2.196, 9.582, 5.099], [8.071, 2.324, 10.711], [1.453, 8.596, 7.423], [3.56, 4.339, 5.481], [7.368, 7.534, 9.866], [3.37, 10.364, 7.309], [9.804, 7.912, 10.613], [4.518, 7.212, 8.206], [3.714, 2.834, 6.168], [9.034, 8.064, 15.384], [2.752, 7.427, 11.743], [6.8, 10.026, 12.753], [6.561, 4.913, 17.304], [1.372, 5.663, 13.014], [0.422, 0.778, 9.972], [5.653, 4.805, 15.957], [3.457, 1.497, 5.238], [0.292, 9.843, 20.875], [3.796, 2.069, 21.083], [1.898, 5.887, 19.255], [1.826, 0.724, 18.697], [7.505, 0.854, 16.943], [7.295, 0.597, 22.464], [4.492, 3.103, 18.167], [7.291, 9.843, 20.876], [4.161, 0.718, 17.064], [5.77, 8.612, 19.155], [2.256, 3.263, 19.288], [5.543, 7.004, 22.894], [5.589, 7.614, 17.509], [3.794, 0.596, 22.462], [8.986, 2.266, 17.682], [7.24, 10.144, 18.84], [1.699, 7.237, 17.648], [2.043, 8.434, 21.359], [9.044, 3.188, 21.379], [9.042, 4.562, 22.848], [2.045, 1.747, 22.899], [2.312, 5.16, 14.884], [5.544, 8.434, 21.359], [0.32, 10.028, 18.779], [10.292, 6.992, 14.152], [8.687, 10.156, 15.482], [5.786, 1.92, 17.013], [3.588, 4.964, 18.634], [3.59, 1.409, 18.965], [7.293, 5.854, 22.474], [3.793, 5.854, 22.473], [5.74, 0.974, 19.014], [9.043, 7.003, 22.894], [5.542, 9.808, 22.826], [2.354, 8.996, 16.691], [2.041, 4.562, 22.848], [5.544, 3.186, 21.38], [4.985, 8.828, 16.065], [9.025, 2.807, 15.526], [2.268, 4.967, 16.97], [0.293, 5.853, 22.472], [10.155, 6.083, 17.827], [3.791, 4.594, 20.894], [0.294, 0.597, 22.462], [0.034, 8.623, 17.271], [10.204, 0.556, 14.444], [1.166, 6.818, 15.512], [0.292, 4.595, 20.893], [5.543, 4.562, 22.848], [7.294, 4.596, 20.893], [2.307, 1.067, 15.382], [0.294, 2.072, 21.084], [9.046, 9.806, 22.827], [2.042, 7.003, 22.892], [10.119, 0.605, 16.876], [3.794, 7.317, 21.077], [0.292, 7.317, 21.076], [9.044, 8.433, 21.359], [7.486, 8.896, 17.151], [9.31, 3.475, 19.226], [2.045, 3.186, 21.379], [9.044, 1.746, 22.901], [7.293, 7.317, 21.076], [7.295, 2.072, 21.085], [0.748, 3.533, 14.621], [3.729, 6.941, 17.741], [0.566, 4.388, 18.712], [5.546, 1.746, 22.901], [2.045, 9.809, 22.828], [1.674, 8.524, 19.229], [8.902, 8.453, 19.18], [3.789, 9.842, 20.874], [5.396, 7.435, 11.684], [3.652, 4.937, 11.624], [7.436, 6.286, 17.106], [0.629, 1.737, 15.551], [5.687, 4.414, 13.354], [8.986, 7.568, 17.456], [3.458, 9.908, 15.678], [8.999, 0.688, 19.087], [7.463, 0.16, 14.099], [5.73, 2.336, 15.102], [9.272, 3.016, 12.912], [0.395, 2.921, 17.258], [5.61, 5.518, 18.471], [4.082, 7.922, 13.032]]}, "structure_after_r2SCAN": {"cell_angstrom": [10.5, 10.5, 28.0], "elements": "Si O O O O Si O Si O O O O O O O O Si O O O O Si Si O Si Si Si Si O O O O O O O O O Si O O O Si Si O O O Si O Si Si Si Si O O Si O O O O O O O Si Si O O Si Si O Si O O O O O O O Hf O O O O O O Hf Hf Hf Hf Hf Hf Hf O O Hf Hf Hf Hf Hf Hf Hf Hf Hf Hf O O O O O Hf O O O Hf O O Hf O O O O O O O O O O O O O Hf O O Hf O O O O O Hf O O O O O O O O Ta O Ta Ta O O O O O O Ta", "tags": "00000110011001011111111110001000100000011011111001110100100101001111111022111212111212111222212111111221221221112122111222122212221122221112211211111111111111", "positions_angstrom": [[9.438, 1.567, 7.234], [3.667, 6.087, 7.394], [10.252, 8.343, 5.614], [7.912, 2.169, 7.387], [0.241, 3.894, 8.516], [9.708, 9.043, 11.712], [9.494, 5.34, 14.332], [0.986, 3.529, 7.142], [6.335, 0.138, 7.149], [6.511, 5.045, 10.915], [5.466, 2.771, 11.38], [3.45, 8.221, 8.917], [4.907, 9.695, 5.257], [0.433, 2.182, 10.874], [9.073, 8.654, 8.113], [3.867, 3.789, 14.843], [2.38, 5.846, 11.561], [6.599, 0.466, 11.488], [1.408, 5.648, 10.247], [3.949, 6.522, 14.229], [10.654, 8.563, 12.907], [6.275, 6.593, 10.519], [9.811, 3.768, 14.298], [3.21, 9.239, 13.928], [10.476, 5.134, 9.559], [6.342, 1.71, 7.504], [2.511, 9.424, 8.327], [1.383, 8.343, 5.817], [8.167, 9.016, 12.21], [2.467, 2.821, 7.265], [5.47, 8.047, 7.197], [5.261, 2.635, 6.688], [7.516, 3.543, 17.526], [9.355, 0.16, 6.454], [1.267, 4.969, 6.468], [10.402, 2.577, 6.378], [9.43, 6.233, 8.854], [3.481, 10.419, 5.669], [10.253, 1.352, 8.628], [1.756, 10.392, 9.453], [5.249, 6.382, 9.308], [2.72, 5.62, 6.147], [5.455, 3.949, 14.712], [9.655, 4.504, 10.795], [6.084, 1.751, 9.12], [5.629, 9.28, 13.24], [9.541, 2.975, 11.307], [7.583, 8.795, 5.869], [6.082, 9.27, 6.334], [6.605, 1.855, 10.656], [5.301, 4.327, 11.756], [8.926, 7.64, 9.339], [2.229, 6.995, 5.384], [10.043, 10.414, 10.957], [9.071, 9.065, 6.525], [2.196, 9.582, 5.099], [8.155, 2.369, 10.712], [1.453, 8.596, 7.423], [3.56, 4.339, 5.481], [7.429, 7.521, 9.898], [3.37, 10.364, 7.309], [9.913, 7.941, 10.56], [4.518, 7.212, 8.206], [3.714, 2.834, 6.168], [9.336, 8.146, 15.367], [2.939, 7.385, 11.689], [6.969, 9.997, 12.738], [6.903, 5.004, 17.27], [1.532, 5.681, 12.988], [0.455, 0.801, 9.964], [6.024, 4.961, 15.893], [3.457, 1.497, 5.238], [0.641, 9.922, 20.831], [4.146, 2.148, 21.039], [2.243, 5.958, 19.243], [2.164, 0.785, 18.639], [7.795, 0.93, 16.904], [7.644, 0.675, 22.42], [4.798, 3.201, 18.053], [7.64, 9.921, 20.833], [4.487, 0.803, 16.966], [6.097, 8.686, 19.108], [2.6, 3.326, 19.243], [5.892, 7.082, 22.851], [5.914, 7.677, 17.468], [4.144, 0.674, 22.418], [9.304, 2.34, 17.659], [7.549, 10.243, 18.804], [2.022, 7.297, 17.623], [2.392, 8.513, 21.316], [9.393, 3.266, 21.335], [9.391, 4.64, 22.804], [2.394, 1.825, 22.855], [2.492, 5.151, 14.89], [5.893, 8.512, 21.315], [0.653, 10.097, 18.733], [10.542, 7.032, 14.119], [8.908, 10.217, 15.447], [6.098, 2.017, 16.916], [3.924, 5.042, 18.614], [3.916, 1.516, 18.889], [7.642, 5.932, 22.43], [4.142, 5.932, 22.429], [6.046, 1.079, 18.954], [9.392, 7.081, 22.85], [5.891, 9.886, 22.782], [2.714, 9.056, 16.688], [2.39, 4.64, 22.804], [5.894, 3.264, 21.336], [5.308, 8.869, 16.009], [9.291, 2.832, 15.516], [2.476, 5.039, 16.977], [0.642, 5.931, 22.428], [10.48, 6.169, 17.824], [4.141, 4.672, 20.85], [0.644, 0.675, 22.418], [0.386, 8.692, 17.226], [10.419, 0.597, 14.386], [1.415, 6.861, 15.475], [0.642, 4.673, 20.849], [5.892, 4.64, 22.804], [7.643, 4.674, 20.849], [2.57, 1.078, 15.311], [0.643, 2.15, 21.04], [9.396, 9.885, 22.783], [2.391, 7.081, 22.849], [10.398, 0.637, 16.83], [4.143, 7.396, 21.034], [0.642, 7.395, 21.032], [9.393, 8.511, 21.316], [7.812, 8.988, 17.124], [9.648, 3.557, 19.186], [2.395, 3.264, 21.335], [9.394, 1.824, 22.857], [7.642, 7.395, 21.032], [7.645, 2.15, 21.041], [0.986, 3.544, 14.551], [4.057, 6.966, 17.668], [0.906, 4.459, 18.649], [5.896, 1.824, 22.858], [2.394, 9.887, 22.784], [2.004, 8.595, 19.19], [9.248, 8.545, 19.144], [4.138, 9.92, 20.83], [5.608, 7.248, 11.806], [3.732, 4.855, 11.555], [7.784, 6.374, 17.102], [0.893, 1.737, 15.498], [5.809, 4.547, 13.278], [9.329, 7.659, 17.428], [3.774, 9.943, 15.615], [9.318, 0.769, 19.054], [7.62, 0.151, 14.086], [6.092, 2.505, 15.026], [9.419, 3.057, 12.913], [0.701, 2.964, 17.203], [5.947, 5.591, 18.443], [4.229, 7.884, 13.011]]}, "run_times": ["melt and quench of 2 cells with the learned potential PET-MAD, 64 runs (158 atoms): 1,997 to 5,531 s each on 4 vCPUs (AMD EPYC, Intel Xeon).", "r²SCAN relaxation, 128 runs (158 atoms): 118 to 1,079 s each on 16 vCPUs (AMD EPYC, Intel Xeon).", "HSE06 single point, 4 runs (158 atoms): 459 to 984 s each on 16 vCPUs (AMD EPYC, Intel Xeon)."]}